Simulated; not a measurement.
{"formula": "HfSe2", "space_group": "R-3m", "property": "quasiparticle band gap", "method": {"name": "G₀W₀ from r²SCAN, without phonons or spin–orbit coupling, but for the values that name the coupling", "program": "dft", "known_error": "In our tests on nine chalcogenides, nitrides and silicides of early transition metals, G₀W₀ from r²SCAN missed the measured gap by 0.15 eV on average, and was usually too wide."}, "notes": ["For the gap with spin–orbit coupling, each band edge is moved as the coupling moves it in r²SCAN.", "The DFT code gives the quasiparticle levels, and our own scripts extrapolate them in plane waves and k-points and interpolate them onto a denser mesh of k-points.", "Coordinates of k are in the reciprocal axes of the conventional cell."], "structure": {"cell": {"a": 3.754, "c": 19.073}, "sites": [["Hf", "3a", 0, 0, 0], ["Se", "6c", 0, 0, 0.2517]], "relaxed_in": "r²SCAN+rVV10", "starting_structure": "a calculated one from the Alexandria database"}, "values": {"band_gap_eV": 1.38, "gap_type": "indirect", "valence_top_at": "Γ", "conduction_bottom_at": "zone-boundary point k = (0, 0.5, 1)", "least_direct_gap_eV": 2.53, "least_direct_gap_at": "Γ", "numerical_error_eV": 0.1, "quasiparticle_weight_at_valence_top": 0.77, "quasiparticle_weight_at_conduction_bottom": 0.77, "gap_between_the_same_states_in_r²SCAN_eV": 0.7, "gap_between_the_same_states_with_bare_exchange_eV": 6.3, "band_gap_with_spin_orbit_eV": 1.21, "least_direct_gap_with_spin_orbit_eV": 2.3}, "measured": ["Measured on HfSe2 (P-3m1): band gap 1.1 eV.", "Measured on HfSe2 (1T): band gap 1.1 eV (indirect).", "Measured on HfSe2 (1T, P-3m1): smallest direct gap 2.02 eV (reflectivity)."], "ground_state": {"method": "r²SCAN+rVV10", "program": "dft", "energy_above_hull_meV_per_atom": 9, "band_gap_eV": 0.68, "band_gap_with_spin_orbit_eV": 0.51, "magnetic_order": "none"}, "notes_on_the_results": {"notes": ["G₀W₀ starts from r²SCAN without rVV10, whose gap on this structure is 0.70 eV.", "On 196 k-points, with the screening and the empty bands cut off at 100 eV, G₀W₀'s gap is an unconverged 1.19 eV. Extrapolating the mesh, from 128 and 196 points, changes that by +0.01 eV. Extrapolating the basis, by runs with harder PAW files and cutoffs of up to 400 eV on a coarser mesh, and by a remainder that is fitted to higher cutoffs in small cells, changes it by +0.18 eV. An edge lies between the mesh's points, where the correction is interpolated. The numerical error is about ±0.10 eV, mostly from carrying the basis's effect from the coarser mesh to the edge states.", "The remaining notes are on the crystal's structure and ground state.", "The crystal lies 9 meV per atom above another structure of this formula, one from the Materials Project in space group P-3m1."]}, "run_times": {"this_property": ["G₀W₀@r²SCAN quasiparticle energies with their ground state, 5 runs (3 atoms): from 7 s (4 k-points, 205 bands, 100 eV screening cutoff) to 24 s (4 k-points, 1,438 bands, 400 eV screening cutoff) on 4 vCPUs (AMD EPYC), summing to 65 s.", "G₀W₀@r²SCAN quasiparticle energies with their ground state (3 atoms, 196 k-points, 205 bands, 100 eV screening cutoff): 11 s on 16 vCPUs (AMD EPYC).", "r²SCAN+rVV10 single point with band energies (3 atoms, 256 k-points, bands at 42 k-points): 4 s on 4 vCPUs (AMD EPYC).", "r²SCAN single point, 2 runs (3 atoms): 5 s (108 k-points) and 6 s (500 k-points) on 4 vCPUs (AMD EPYC).", "r²SCAN single point with band energies, 2 runs (3 atoms, 256 k-points): 5 s (bands at 8 k-points) and 6 s (bands at 154 k-points) on 4 vCPUs (AMD EPYC).", "r²SCAN+SOC single point with band energies (3 atoms, 196 k-points, with a search for the band edges over many further k-points): 14 s on 4 vCPUs (AMD EPYC).", "Together these used 9.9 vCPU-minutes."]}}